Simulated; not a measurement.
{"formula": "Na2BaPbO4", "space_group": "I-42m", "property": "electric field gradients and quadrupole couplings", "method": {"name": "r²SCAN", "program": "our DFT code", "known_error": "In our tests on 74 crystals, 83 quadrupole couplings of various elements lay typically 10% from the measured ones, and within 25% four times in five, though small ones can be far off."}, "notes": ["The gradients are for atoms at rest. Vzz is the tensor's principal value of largest size. A coupling is the size of eQVzz/h, for the isotope's tabulated quadrupole moment Q (Stone, IAEA, INDC(NDS)-0833, 2021).", "Spin–orbit coupling is left out, which can move the gradients at and beside Pb. In our tests it moved some heavy elements' by next to nothing, and Bi's in Bi₂Se₃ by over half.", "We haven't compared a gradient at Pb with measurement, so the known error doesn't cover it.", "The remaining notes are on the crystal's structure and ground state.", "The gap in r²SCAN is typically 20 to 30% too narrow, by our tests."], "values": {"sites": {"Na": {"Vzz_1e21_V_per_m2": 2.59, "asymmetry": 0.0, "Vzz_axis": "along c", "isotope": "23Na", "quadrupole_coupling_size_MHz": 6.5, "highest_NQR_line_MHz": 3.25}, "Ba": {"Vzz_1e21_V_per_m2": 3.64, "asymmetry": 0.0, "isotope": "137Ba", "quadrupole_coupling_size_MHz": 20.8, "highest_NQR_line_MHz": 10.4}, "Pb": {"Vzz_1e21_V_per_m2": 7.37, "asymmetry": 0.0}, "O": {"Vzz_1e21_V_per_m2": 11.8, "asymmetry": 0.12, "isotope": "17O", "quadrupole_coupling_size_MHz": 7.3, "highest_NQR_line_MHz": 2.18}}}, "structure": {"cell": {"a": 5.998, "c": 7.367}, "sites": [["Na", "4d", 0, 0.5, 0.25], ["Ba", "2a", 0, 0, 0], ["Pb", "2b", 0, 0, 0.5], ["O", "8i", 0.2064, 0.2064, 0.3472]], "relaxed_in": "r²SCAN", "starting_structure": "a calculated one from the Alexandria database"}, "ground_state": {"method": "r²SCAN", "program": "our DFT code", "energy_above_hull_meV_per_atom": 48, "magnetic_order": "none"}, "repeats": [{"of": "a calculation of field gradients", "report": ["Electric field gradients at Na, by VASP in r²SCAN, for the crystal at rest. Vzz is the tensor's principal value of largest size, in 10²¹ V/m², and η its asymmetry. C_Q is the size of eQVzz/h, for ²³Na, which has spin 3/2 and Q = +104 mb. Every atom is held where it was in our DFT code's calculation of the field gradients.", "Na: Vzz = +2.67 along c and η = 0, so ²³Na has C_Q = 6.71 MHz and its NQR line at 3.36 MHz.", "Vzz at other sites: Ba +3.53, Pb +5.88, O +12.2.", "Spin–orbit coupling is left out, which can move the gradients at and beside Pb.", "In our tests in r²SCAN, gradients of over 10²¹ V/m² differed between the two codes by 2.5% in the median, and by 14% or more at one site in ten.", "The number of sites follows from the structure, which the repeat holds, so it isn't checked."]}], "run_times": {"this_property": ["Our DFT code, r²SCAN single point with electric field gradients (8 atoms, 7×7×7 k-mesh): 12 s on 4 vCPUs (Intel Xeon)."]}}